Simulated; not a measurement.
{"formula": "Yb2Ti2O7", "space_group": "Fd-3m", "property": "the elastic constants, and the bulk, shear and Young's moduli, in a hybrid", "method": {"name": "small strains in a hybrid, starting from the crystal as relaxed in PBE0", "program": "dft", "run_in": "PBE0", "as_run": ["The DFT code strained the relaxed crystal in PBE0. Its stresses aren't corrected for its coarse k-mesh, since r²SCAN may not hold this insulator's state."], "in_general": "The crystal is strained slightly along each independent direction, in the hybrid that relaxed it and its own magnetic order. Each cell's atoms are relaxed on a coarse k-mesh, and r²SCAN's change of stress on a fine one corrects for that, except in a magnetic or correlated insulator, or where a strain nearly closes r²SCAN's gap. The moduli are Hill's means at 0 K. The DFT code relaxes the crystal and each strained cell's atoms, and gives the stresses. Our own scripts combine them and fit the constants."}, "notes": ["The DFT code strained the relaxed crystal in PBE0. Its stresses aren't corrected for its coarse k-mesh, since r²SCAN may not hold this insulator's state."], "values": {"bulk_modulus_in_GPa": 212, "shear_modulus_in_GPa": 114, "Young's_modulus_in_GPa": 290}, "structure": {"origin_choice": 2, "cell": {"a": 10.001}, "sites": [["Yb", "16c", 0, 0, 0], ["Ti", "16d", 0.5, 0.5, 0.5], ["O", "8a", 0.125, 0.125, 0.125], ["O", "48f", 0.4191, 0.125, 0.125]], "relaxed_in": "PBE0", "starting_structure": "a measured one from the Crystallography Open Database"}, "notes_on_the_results": {"notes": ["Elastic constants in GPa (atoms relaxed under strains of about 1%): C₁₁ = 382, C₁₂ = 126, C₄₄ = 106.", "A polycrystal, by Hill's mean: bulk modulus 212 GPa, shear modulus 114 GPa, Young's modulus 290 GPa, Poisson's ratio 0.27."]}, "run_times": {"this_calculation": ["PBE0 relaxation in a fixed cell for the elastic constants, 3 runs (22 atoms, 3×3×3 k-mesh, spin-polarised): from 3.0 min (1 step) to 26 min (6 steps) on 16 vCPUs, summing to 45 min."]}}